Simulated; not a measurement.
{"formula": "RbPt2F11", "space_group": "Ibam", "property": "Bader charges", "method": {"name": "r²SCAN, with Bader's analysis of the density", "program": "our DFT code", "known_error": "In our tests on over 100 crystals, our DFT code's and VASP's mean charges of an element differed by 0.01 e in the median, and by about 0.3 e at most, in perchlorates, where our DFT code's match a calculation with all the electrons."}, "notes": ["Sites are numbered by element in the order of the structure's list, and are given only where an element's atoms differ by 0.05 e or more.", "A Bader charge is not an oxidation state: in a salt it's usually smaller, and in an alloy it also counts how the atoms share the space.", "Our own script averages the atoms' charges, and gives any maximum of the density on a bond between two like atoms of a non-metal or metalloid to those atoms.", "The values leave out spin–orbit coupling.", "The remaining notes are on the crystal's structure and ground state.", "The magnetic orders were compared without spin–orbit coupling, which is strong on Pt, and can change which is lowest.", "r²SCAN can choose the wrong magnetic order, or give one to a crystal that really has none."], "caution": "The crystal's structure or ground state is in some doubt; see the notes after the results.", "structure": {"cell": {"a": 9.185, "b": 9.949, "c": 10.975}, "sites": [["Rb", "4a", 0, 0, 0.25], ["Pt", "8j", 0.1211, 0.3313, 0], ["F", "4d", 0.5, 0, 0], ["F", "8j", 0.2707, 0.6709, 0], ["F", "16k", 0.0019, 0.2567, 0.1212], ["F", "16k", 0.241, 0.4065, 0.121]], "relaxed_in": "r²SCAN", "starting_structure": "a calculated one from the Alexandria database"}, "values": {"mean_charges_e": {"Rb": 0.96, "Pt": 2.33, "F": -0.51}, "charges_of_unlike_sites_e": {"F1": -0.6, "F2": -0.49, "F3": -0.5, "F4": -0.51}, "mean_basin_volumes_Å3": {"Rb": 27.2, "Pt": 11.3, "F": 15.6}}, "ground_state": {"method": "r²SCAN", "program": "our DFT code", "energy_above_hull_meV_per_atom": 4, "magnetic_order": "antiferromagnetic", "kind_of_order_is_decided_in_this_method": false}, "notes_on_the_results": {"notes": ["The basins leave out 12% of the cell, where the density is under 0.001 electrons per bohr³.", "The remaining notes are on the crystal's structure and ground state.", "The crystal's relaxation moved far from the starting structure.", "The magnetic order is undecided, since the lowest states are too close to rank with confidence.", "The gap depends on the order: in r²SCAN and on the same k-points, another state, with a net moment of 2.0 μB per formula unit, has a gap that is 0.15 eV narrower.", "Without a U, the gap in r²SCAN of a compound with moments on an open d shell can be several times too narrow."]}, "run_times": {"this_property": ["Our DFT code, r²SCAN single point with Bader charges (28 atoms, 96 k-points, spin-polarised): 32 s on 16 vCPUs (AMD EPYC)."]}}